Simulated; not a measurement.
{"formula": "KPb2F5", "space_group": "Cmcm", "property": "Bader charges", "method": {"name": "r²SCAN, with Bader's analysis of the density", "program": "our DFT code", "known_error": "In our tests on over 100 crystals, our DFT code's and VASP's mean charges of an element differed by 0.01 e in the median, and by about 0.3 e at most, in perchlorates, where our DFT code's match a calculation with all the electrons."}, "notes": ["A Bader charge is not an oxidation state: in a salt it's usually smaller, and in an alloy it also counts how the atoms share the space.", "Our own script averages the atoms' charges, and gives any maximum of the density on a bond between two like atoms of a non-metal or metalloid to those atoms.", "The values leave out spin–orbit coupling.", "The remaining notes are on the crystal's structure and ground state.", "Without spin–orbit coupling, the gap in r²SCAN of a halide of Tl or Pb is typically about 10% too narrow.", "With spin–orbit coupling a gap in r²SCAN is usually too narrow, so it needn't be nearer the real one than the gap without."], "structure": {"cell": {"a": 4.68, "b": 12.439, "c": 12.79}, "sites": [["K", "4c", 0, 0.1875, 0.25], ["Pb", "8f", 0, 0.1384, 0.5673], ["F", "4c", 0, 0.7897, 0.25], ["F", "8f", 0, 0.0506, 0.0997], ["F", "8f", 0, 0.2982, 0.0602]], "relaxed_in": "r²SCAN", "starting_structure": "a calculated one from the Alexandria database"}, "values": {"mean_charges_e": {"K": 0.9, "Pb": 1.59, "F": -0.82}, "mean_basin_volumes_Å3": {"K": 19.9, "Pb": 23.6, "F": 17.8}}, "ground_state": {"method": "r²SCAN", "program": "our DFT code", "energy_above_hull_meV_per_atom": 72, "magnetic_order": "none"}, "notes_on_the_results": {"notes": ["The basins leave out 16% of the cell, where the density is under 0.001 electrons per bohr³."]}, "run_times": {"this_property": ["Our DFT code, r²SCAN single point with Bader charges (16 atoms, 108 k-points): 32 s on 4 vCPUs (Intel Xeon)."]}}